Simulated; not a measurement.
{"material": "amorphous Mg₀.₅Si₀.₅O₁.₂₉N₀.₁₄ on 4H-SiC", "family": "amorphous insulators on GaN and silicon carbide", "design": {"channel": "4H-SiC", "host": "Si", "guest": "Mg", "share": 0.5, "nitrogen": 0.1}, "what": "one cell of amorphous Mg₀.₅Si₀.₅O₁.₂₉N₀.₁₄", "formula": "Mg26N8O66Si26", "method": "Quenched from the melt with the learned potential PET-MAD, which also gave the vibrations, and relaxed with its cell in r²SCAN (our DFT code). The gap with vibrations is from one snapshot, so its difference from the gap at rest is noisy. A gap is at Γ. It passes over one filled level for every 20 anions, and up to as many empty ones that are spread over fewer than ten atoms. The optical permittivity is from r²SCAN in VASP.", "check_against_measurements": {"summary": "Barriers for holes were compared with 18 photoemission values from three groups, mostly of simple oxides on GaN. A change of insulator within one group's values was 0.63 eV off, against 1.03 eV for predicting no change, but among the metal oxides alone it was hardly better than predicting no change. Barriers for electrons failed the same check (1.6 eV off, no better than no change), and oxynitrides, the interface's own dipole and the other properties are unchecked.", "properties": {"barrier for holes": {"bar": "missed, with an error in a change of 0.63 eV, where 0.5 was allowed and predicting no change gives 1.03", "least_change_taken_as_resolved": "0.65 eV"}}, "failed": {"barrier for electrons": "an error in a change of 1.63 eV, against a bar of 0.50 and 1.60 for predicting no change"}}, "known_limit": "Against 12 measured cases on GaN and SiC, ten of this method's conduction edges were within about 0.8 eV, as often high as low. MgO's was about 3 eV too low, and that of an oxide of Al and Ti 1.5 eV too high. So a change in the barrier for electrons between insulators was no better than predicting none.", "caveats": ["By our own rule, a cell is partly crystallised if its cations' strongest Bragg peak is over half a perfect crystal's. Glassy ones have 0.15 to 0.4 of it, and some lie between.", "The hybrid's gaps of these glasses can miss those of real films by about 2 eV either way. Silica's is 9.9 eV against a measured 8.9 (Afanas'ev and Stesmans, 2000), and MgO's barriers on GaN are 2.3 eV for holes and 0.1 for electrons, against a measured 1.2 and 2.8 (Supardan and colleagues, 2019)."], "quench_ps": 14.7, "partly_crystallised": false, "density_g_cm3": 2.504, "optical_permittivity_zz": 2.484, "gap_ev": {"r2scan": 3.799, "hse06": 4.755, "dielectric_dependent_pbe0": 6.824, "dielectric_dependent_pbe0_with_vibrations": 6.694}, "cations": {"Mg": {"anions_around": 4.346, "median_bond_angstrom": 2.033}, "Si": {"anions_around": 4.0, "median_bond_angstrom": 1.634}}, "largest_force_left_ev_angstrom": 0.061, "structure_from_learned_potential": {"lattice_angstrom": [[11.882, 0.0, 0.0], [0.0, 11.882, 0.0], [0.0, 0.0, 11.882]], "sites_fractional": [["Mg", 0.3631, 0.0043, 0.3379], ["O", 0.8627, 0.2759, 0.2582], ["O", 0.0327, 0.1415, 0.3721], ["O", 0.6255, 0.1293, 0.8476], ["O", 0.892, 0.1709, 0.7766], ["Mg", 0.1228, 0.8884, 0.4256], ["O", 0.393, 0.406, 0.6095], ["Si", 0.4781, 0.634, 0.4225], ["O", 0.3381, 0.3806, 0.2323], ["Mg", 0.9742, 0.122, 0.9303], ["Si", 0.4954, 0.655, 0.1575], ["O", 0.1898, 0.507, 0.3213], ["O", 0.4294, 0.0162, 0.4932], ["Mg", 0.269, 0.1776, 0.7604], ["O", 0.0279, 0.0941, 0.6009], ["Mg", 0.7616, 0.2591, 0.8141], ["Mg", 0.0029, 0.2056, 0.2199], ["N", 0.8539, 0.6023, 0.7154], ["Mg", 0.5634, 0.3238, 0.5809], ["Mg", 0.7644, 0.22, 0.3845], ["Mg", 0.7574, 0.2065, 0.1482], ["Mg", 0.3873, 0.3893, 0.784], ["N", 0.6615, 0.6603, 0.8531], ["Si", 0.8549, 0.8077, 0.1984], ["Si", 0.626, 0.0535, 0.9633], ["O", 0.1008, 0.1318, 0.7965], ["O", 0.2672, 0.7023, 0.7126], ["Mg", 0.5383, 0.7773, 0.8018], ["Si", 0.4197, 0.2921, 0.2914], ["O", 0.2816, 0.0266, 0.6786], ["Mg", 0.6752, 0.687, 0.0202], ["O", 0.5519, 0.1673, 0.6441], ["O", 0.7503, 0.5344, 0.5226], ["O", 0.8867, 0.7014, 0.4751], ["O", 0.932, 0.4459, 0.0725], ["O", 0.0534, 0.6763, 0.6849], ["O", 0.345, 0.884, 0.0958], ["Si", 0.5437, 0.2175, 0.7717], ["Mg", 0.0906, 0.7854, 0.9335], ["O", 0.9486, 0.9071, 0.1935], ["Si", 0.151, 0.772, 0.6885], ["O", 0.3505, 0.6204, 0.4675], ["O", 0.5394, 0.7774, 0.102], ["Si", 0.984, 0.6049, 0.7781], ["Si", 0.6207, 0.8167, 0.5664], ["N", 0.961, 0.941, 0.9643], ["O", 0.0883, 0.7213, 0.3839], ["O", 0.685, 0.1172, 0.2828], ["O", 0.7257, 0.3636, 0.084], ["O", 0.5197, 0.9672, 0.9867], ["O", 0.3768, 0.1616, 0.2755], ["O", 0.3705, 0.5475, 0.7944], ["Mg", 0.1854, 0.1937, 0.3631], ["Si", 0.0065, 0.1822, 0.7068], ["O", 0.8078, 0.7908, 0.0631], ["O", 0.3938, 0.5987, 0.0893], ["O", 0.9116, 0.6919, 0.2471], ["O", 0.3278, 0.1999, 0.5907], ["O", 0.1324, 0.8781, 0.0844], ["N", 0.6064, 0.3456, 0.7588], ["Si", 0.2052, 0.4191, 0.2178], ["O", 0.7324, 0.9691, 0.9525], ["Si", 0.2372, 0.8416, 0.1658], ["Mg", 0.1263, 0.9854, 0.6942], ["Si", 0.8394, 0.3664, 0.0102], ["O", 0.0338, 0.3091, 0.6625], ["Si", 0.0204, 0.9627, 0.091], ["Si", 0.1223, 0.4045, 0.7108], ["N", 0.7286, 0.7424, 0.6302], ["Mg", 0.8871, 0.4391, 0.244], ["O", 0.241, 0.8895, 0.2923], ["O", 0.2161, 0.3233, 0.4601], ["O", 0.4629, 0.6752, 0.2892], ["O", 0.2319, 0.7042, 0.1752], ["N", 0.2154, 0.6576, 0.9445], ["O", 0.8276, 0.8146, 0.8315], ["O", 0.872, 0.2307, 0.0065], ["Si", 0.6831, 0.4683, 0.4235], ["O", 0.2291, 0.0518, 0.4485], ["Mg", 0.5671, 0.0207, 0.5825], ["Mg", 0.8242, 0.8685, 0.4503], ["Mg", 0.628, 0.4327, 0.1849], ["Si", 0.9712, 0.6548, 0.3688], ["O", 0.8417, 0.133, 0.4931], ["O", 0.6066, 0.5842, 0.1298], ["O", 0.5426, 0.7237, 0.4994], ["Mg", 0.6515, 0.9629, 0.3224], ["Si", 0.8131, 0.6395, 0.578], ["O", 0.0441, 0.0941, 0.103], ["Mg", 0.237, 0.6568, 0.3437], ["O", 0.8096, 0.404, 0.8822], ["O", 0.4088, 0.7554, 0.8805], ["Mg", 0.1094, 0.4487, 0.4498], ["O", 0.0484, 0.4818, 0.8016], ["O", 0.5053, 0.9672, 0.2195], ["O", 0.1596, 0.485, 0.6075], ["Mg", 0.6822, 0.4875, 0.8181], ["Si", 0.3345, 0.3183, 0.5226], ["O", 0.6764, 0.3396, 0.4651], ["Mg", 0.0583, 0.5167, 0.9841], ["O", 0.9669, 0.9463, 0.4495], ["N", 0.6668, 0.9206, 0.4851], ["Si", 0.8363, 0.8812, 0.9498], ["O", 0.9831, 0.6536, 0.9049], ["O", 0.1249, 0.8552, 0.7928], ["Si", 0.4784, 0.9021, 0.1003], ["O", 0.4168, 0.2264, 0.8207], ["Si", 0.9622, 0.0819, 0.4723], ["O", 0.1311, 0.3055, 0.2405], ["Si", 0.2566, 0.6057, 0.0697], ["O", 0.1529, 0.8522, 0.5814], ["Mg", 0.5436, 0.1364, 0.2032], ["O", 0.5526, 0.8726, 0.6725], ["O", 0.5534, 0.5195, 0.4203], ["Si", 0.7637, 0.7095, 0.7691], ["Mg", 0.3126, 0.5608, 0.6241], ["O", 0.9712, 0.5191, 0.3748], ["O", 0.631, 0.1374, 0.0655], ["O", 0.7608, 0.846, 0.2845], ["Si", 0.3185, 0.6652, 0.8439], ["O", 0.2243, 0.3417, 0.7727], ["N", 0.1861, 0.487, 0.0946], ["O", 0.4351, 0.3081, 0.4287], ["O", 0.5397, 0.3035, 0.2313], ["O", 0.7362, 0.4808, 0.3013], ["Si", 0.3176, 0.0645, 0.5539]]}, "structure_after_r2scan": {"lattice_angstrom": [[12.279, -0.005, -0.059], [-0.005, 11.91, 0.084], [-0.059, 0.084, 11.472]], "sites_fractional": [["Mg", 0.3585, 0.0061, 0.3399], ["O", 0.856, 0.2783, 0.2666], ["O", 0.0219, 0.1356, 0.3669], ["O", 0.6237, 0.1245, 0.8367], ["O", 0.897, 0.1757, 0.7782], ["Mg", 0.1113, 0.8868, 0.4162], ["O", 0.386, 0.4064, 0.6084], ["Si", 0.4818, 0.6331, 0.4248], ["O", 0.3205, 0.3611, 0.2208], ["Mg", 0.9751, 0.1234, 0.936], ["Si", 0.4932, 0.6469, 0.1475], ["O", 0.1973, 0.5044, 0.3276], ["O", 0.4209, 0.0103, 0.5012], ["Mg", 0.2709, 0.179, 0.7701], ["O", 0.0302, 0.0984, 0.6017], ["Mg", 0.7624, 0.2619, 0.7846], ["Mg", 0.9904, 0.2117, 0.21], ["N", 0.8607, 0.6079, 0.7178], ["Mg", 0.5511, 0.3314, 0.5707], ["Mg", 0.7615, 0.218, 0.3934], ["Mg", 0.7552, 0.2052, 0.1513], ["Mg", 0.381, 0.3911, 0.7881], ["N", 0.6683, 0.6561, 0.8558], ["Si", 0.8623, 0.8095, 0.2016], ["Si", 0.6303, 0.0511, 0.9578], ["O", 0.1004, 0.1353, 0.8039], ["O", 0.2655, 0.7068, 0.7059], ["Mg", 0.5426, 0.7677, 0.808], ["Si", 0.4136, 0.2862, 0.2801], ["O", 0.2765, 0.0292, 0.6873], ["Mg", 0.6817, 0.6868, 0.0271], ["O", 0.5452, 0.1722, 0.6352], ["O", 0.7589, 0.5295, 0.5232], ["O", 0.8906, 0.6998, 0.4749], ["O", 0.9236, 0.4488, 0.0748], ["O", 0.0569, 0.6789, 0.6823], ["O", 0.3519, 0.886, 0.0948], ["Si", 0.5431, 0.2206, 0.7678], ["Mg", 0.0926, 0.7847, 0.9352], ["O", 0.964, 0.8975, 0.199], ["Si", 0.1514, 0.775, 0.6844], ["O", 0.357, 0.6223, 0.4669], ["O", 0.5372, 0.7709, 0.0946], ["Si", 0.988, 0.6091, 0.7787], ["Si", 0.6225, 0.8172, 0.5666], ["N", 0.9615, 0.9408, 0.965], ["O", 0.0872, 0.7176, 0.3814], ["O", 0.6827, 0.121, 0.2862], ["O", 0.7258, 0.359, 0.0771], ["O", 0.5294, 0.9614, 0.9794], ["O", 0.391, 0.1523, 0.2651], ["O", 0.3663, 0.5501, 0.7934], ["Mg", 0.1651, 0.196, 0.3689], ["Si", 0.0101, 0.1861, 0.7099], ["O", 0.8103, 0.795, 0.0652], ["O", 0.3886, 0.592, 0.0866], ["O", 0.9105, 0.6881, 0.2453], ["O", 0.3298, 0.2, 0.5956], ["O", 0.1405, 0.8819, 0.0799], ["N", 0.6086, 0.3459, 0.7539], ["Si", 0.1983, 0.418, 0.219], ["O", 0.7401, 0.9757, 0.9515], ["Si", 0.2443, 0.8438, 0.1626], ["Mg", 0.1262, 0.989, 0.6951], ["Si", 0.8409, 0.3617, 0.0098], ["O", 0.0376, 0.3131, 0.6639], ["Si", 0.0277, 0.9601, 0.092], ["Si", 0.124, 0.4072, 0.7157], ["N", 0.7305, 0.7393, 0.6248], ["Mg", 0.8802, 0.4398, 0.2503], ["O", 0.2412, 0.892, 0.2927], ["O", 0.2104, 0.3196, 0.4654], ["O", 0.4726, 0.6657, 0.2851], ["O", 0.2394, 0.7068, 0.1772], ["N", 0.2183, 0.6665, 0.9413], ["O", 0.8254, 0.817, 0.8295], ["O", 0.8858, 0.2309, 0.0269], ["Si", 0.6827, 0.4691, 0.4262], ["O", 0.2299, 0.0626, 0.4472], ["Mg", 0.5605, 0.019, 0.5855], ["Mg", 0.8204, 0.8711, 0.4626], ["Mg", 0.628, 0.4275, 0.178], ["Si", 0.9729, 0.6525, 0.3695], ["O", 0.8427, 0.1321, 0.5035], ["O", 0.5989, 0.5753, 0.1157], ["O", 0.5438, 0.7277, 0.4968], ["Mg", 0.656, 0.9631, 0.3191], ["Si", 0.8158, 0.638, 0.5769], ["O", 0.0491, 0.0909, 0.1064], ["Mg", 0.2358, 0.6564, 0.349], ["O", 0.8139, 0.3929, 0.8744], ["O", 0.4106, 0.755, 0.8772], ["Mg", 0.1075, 0.4452, 0.4507], ["O", 0.0496, 0.4849, 0.8053], ["O", 0.5159, 0.9619, 0.2159], ["O", 0.161, 0.488, 0.609], ["Mg", 0.6817, 0.4815, 0.8272], ["Si", 0.3294, 0.3168, 0.5215], ["O", 0.6735, 0.3393, 0.4649], ["Mg", 0.049, 0.5173, 0.9916], ["O", 0.9614, 0.9443, 0.4581], ["N", 0.6655, 0.9255, 0.4874], ["Si", 0.8388, 0.8853, 0.9491], ["O", 0.9872, 0.657, 0.9098], ["O", 0.1245, 0.8562, 0.7917], ["Si", 0.4831, 0.8981, 0.0964], ["O", 0.4212, 0.2307, 0.8224], ["Si", 0.9573, 0.08, 0.4753], ["O", 0.1143, 0.3136, 0.2452], ["Si", 0.2551, 0.6075, 0.0684], ["O", 0.1538, 0.8578, 0.5746], ["Mg", 0.5454, 0.1365, 0.2011], ["O", 0.5592, 0.8675, 0.679], ["O", 0.5565, 0.5185, 0.4374], ["Si", 0.7667, 0.7083, 0.7698], ["Mg", 0.3106, 0.5614, 0.6224], ["O", 0.9741, 0.5171, 0.3764], ["O", 0.6339, 0.1359, 0.0617], ["O", 0.7729, 0.8536, 0.2878], ["Si", 0.3183, 0.67, 0.8404], ["O", 0.2229, 0.3429, 0.7807], ["N", 0.1797, 0.4934, 0.0954], ["O", 0.4242, 0.309, 0.4219], ["O", 0.5295, 0.3085, 0.2208], ["O", 0.7298, 0.4861, 0.298], ["Si", 0.3146, 0.0661, 0.5585]]}, "run_times": ["r²SCAN and HSE06 on the channel's crystal in our DFT code (8 atoms): 8 s on 16 vCPUs (Intel Xeon).", "melt, quench and vibrations of the glass with PET-MAD, 6 runs (126 atoms): 2,773 to 2,915 s each on 4 vCPUs (AMD EPYC).", "r²SCAN relaxation of the glass in our DFT code, 6 runs (126 atoms): 111 to 414 s each on 16 vCPUs (AMD EPYC).", "levels of the glass in our DFT code, once with HSE06 and twice with dielectric-dependent PBE0, 6 runs (126 atoms): 285 to 457 s each on 16 vCPUs (AMD EPYC).", "melt and quench of the insulator on the channel with PET-MAD, 10 runs (296 atoms): 785 to 2,644 s each on 16 vCPUs (AMD EPYC, Intel Xeon).", "r²SCAN relaxation of the stack in our DFT code, 10 runs (392 atoms): 193 to 670 s each on 16 vCPUs (AMD EPYC, Intel Xeon)."]}